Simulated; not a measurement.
{"formula": "MnAg4Au4", "space_group": "I4/mmm", "property": "magnetic ground state among collinear orders", "method": {"name": "r²SCAN", "program": "dft", "known_error": "On metals of V to Ni other than oxides and halides in our tests, it told rightly whether a magnet has a net moment or is an antiferromagnet in 82 of 96, made strong magnets' net moments 14% too large on average, and gave moments to 13 of 22 that have no magnetic order. Its competing phases and elements may have used any of our builds. Put on one zero, their energies agreed within 0.13 meV per atom in nine of ten, but about one magnetic run in fifty ended in another state."}, "notes": ["The moments are spins alone, and a site's is that within a sphere whose radius is about 0.4 of its atom's shortest bond.", "The values with spin–orbit coupling rest on a further run, with no atom moved and the spins started along c. All the others leave it out.", "Plain r²SCAN's moments in the antiferromagnetic metals that we tested were about right where the measured ones are large, but 1 to 2 μB too high where those are about 2 μB or less. Plain r²SCAN also gives moments, small or large, to many metals that have no magnetic order."], "caution": "Some of these results are doubtful; see the notes after them.", "structure": {"cell": {"a": 8.614, "c": 4.18}, "sites": [["Mn", "2a", 0, 0, 0], ["Ag", "8h", 0.3352, 0.3352, 0], ["Au", "8i", 0.3269, 0, 0]], "relaxed_in": "r²SCAN", "starting_structure": "a calculated one from the Alexandria database"}, "values": {"magnetic_order": "antiferromagnetic", "kind_of_order_is_decided_in_this_method": true, "net_moment_μB_per_formula_unit": 0.0, "site_moments_μB": {"Mn": [4.35, -4.35]}, "with_spin_orbit": {"sizes_of_spin_moments_μB": {"Mn": 4.36}}, "without_it_on_the_same_k_points": {"sizes_of_spin_moments_μB": {"Mn": 4.36}}, "list_of_orders": [{"order": "the ground state's order (spins opposed in none of the Mn–Mn pairs at 4.21 Å and half at 6.43 Å)", "energy_meV_per_magnetic_atom": -26}, {"order": "spins opposed in none of the Mn–Mn pairs at 4.21 Å and all at 6.43 Å", "energy_meV_per_magnetic_atom": -1.3}, {"order": "parallel spins", "energy_meV_per_magnetic_atom": 0}, {"order": "spins opposed in all of the Mn–Mn pairs at 4.21 Å and half at 6.43 Å", "energy_meV_per_magnetic_atom": 11.8}]}, "ground_state": {"method": "r²SCAN", "program": "dft", "energy_above_hull_meV_per_atom": 61}, "notes_on_the_results": {"notes": ["By their coarse meshes of k-points, the list's energies can be several meV off.", "Spins are parallel out to 4.18 Å, and opposed in half of the Mn–Mn pairs at 6.44 Å and in none at 8.36 Å. The spins form alternating (110) layers, 6.1 Å apart.", "This is the lowest state found from four collinear starts. The list's distances and energies, per Mn, are from rougher runs with fewer k-points, on the structure relaxed from parallel spins. With the two compared states relaxed and with the full k-points, this state lies 20 meV per Mn below parallel spins."]}}